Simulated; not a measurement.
{"formula": "PtTe", "space_group": "R-3m", "property": "dilute substitutional solute", "of": {"solute": "Sn"}, "method": {"name": "r²SCAN+rVV10 supercell, relaxed in a fixed cell and corrected for its strain", "program": "dft", "known_error": "In pure non-magnetic metals, plain r²SCAN missed 22 measured heats of solution by 0.13 eV on average and up to 0.5, 32 changes of volume by 0.6 Å³ and up to 3.8, with transition metals' the worst, and 18 bindings with a vacancy by 0.07 eV and up to 0.2, and all three heats at saturation were 0.3 to 0.7 eV too high; no compound was checked."}, "notes": ["One atom of Sn took the place of one of Te or Pt in a supercell of 48 atoms that repeats every 10.7 Å, and the atoms were relaxed in the fixed cell. Each of two unlike sites was calculated.", "The values leave out spin–orbit coupling."], "caution": "The crystal's structure or ground state is in some doubt; see the notes after the results.", "structure": {"cell": {"a": 3.964, "c": 20.212}, "sites": [["Pt", "6c", 0, 0, 0.1301], ["Te", "6c", 0, 0, 0.4024]], "relaxed_in": "r²SCAN+rVV10", "starting_structure": "a measured one from the Crystallography Open Database"}, "values": {"replaces": "Te", "heat_of_solution_from_its_element_eV": -0.51, "chemical_potential_of_the_replaced_atom_for_that_heat_from_its_element_eV": -0.73, "heat_of_solution_at_saturation_eV": 0.98, "change_of_volume_Å3_per_solute_atom": 0.0}, "ground_state": {"method": "r²SCAN+rVV10", "program": "dft", "energy_above_hull_meV_per_atom": 0, "magnetic_order": "none"}, "notes_on_the_results": {"notes": ["Its heat of solution on Te is −0.51 eV, counted from grey Sn (space group Fd-3m), so dissolving it gives off heat. That is for the growth of the host that favours the solute most, with a chemical potential, counted from the element at 0 K, of −0.73 eV for Te, in equilibrium with elemental Pt. The heat would be 0.76 eV on Pt, in the growth that favours each. So those differences needn't be site preferences. The Sn prefers the site of Te to that of Pt by 1.35 eV where the host is grown poorest in Te, and the site of Te to that of Pt by 1.19 eV where it is poorest in Pt. At saturation the heat on Te is 0.98 eV, with chemical potentials, counted from the elements at 0 K, of −1.40 eV for Sn and −0.65 eV for Te, in equilibrium with solid Pt₃Te₄ from the Materials Project and solid Pt₃Sn. The higher the heat at saturation, the less dissolves. r²SCAN+rVV10 puts grey tin about 0.1 eV too low beside the metal, which raises a heat that is counted from it.", "With the Sn on Te, relaxing moves the nearest atoms: 3 Pt by 0.07 Å outwards. The Sn ends 0.14 Å off the site, and as nearest neighbours has 3 Pt at 2.61 Å. By the cell's stress and the host's bulk modulus, each atom of Sn would hardly change the crystal's volume, by 0.0 Å³. This state has no moments, and no run started with one on the solute.", "On Pt the Sn would change the volume by +5.5 Å³, and has 3 Pt at 2.74 Å and 3 Te at 2.89 Å.", "No site between the atoms was calculated. Each cell was relaxed again after the Sn had been pushed 0.3 Å off its place, so that no symmetry could hold it. That gained no more than 0.02 eV. A lower form may still have been missed. Zero-point motion and the entropy of vibrations are left out.", "The remaining notes are on the crystal's structure and ground state.", "Learned potentials relaxed some other structures of this formula and put them higher, and DFT didn't calculate them, so one may still be lower."]}, "run_times": {"this_property": ["Choice of a supercell: 4 s on 16 vCPUs (AMD EPYC).", "r²SCAN+rVV10 single point (4 atoms, 1,800 k-points): 27 s on 16 vCPUs (AMD EPYC).", "r²SCAN+rVV10 single point, 6 runs: from 28 s (4 atoms, 1,800 k-points) to 3.0 min (48 atoms, 150 k-points) on 16 vCPUs (AMD EPYC), summing to 8.7 min.", "r²SCAN+rVV10 relaxation in a fixed cell, 6 runs (48 atoms, 16 k-points): from 56 s (6 steps) to 68 s (5 steps) on 16 vCPUs (AMD EPYC), summing to 6.1 min.", "Together these used 4.1 vCPU-hours.", "Its runs, timed or not, include those on the perfect crystal, but not any shared ones behind its elements' energies and its competing phases."]}}